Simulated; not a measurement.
{"formula": "P2TeS6", "space_group": "R3", "property": "point defect", "of": {"defect": "Cl on S's site", "site": ["S", "9b", -0.0084, 0.3126, 0.9712]}, "method": {"name": "r²SCAN+rVV10 supercell at one k-point, searched from several starting structures in PBEsol, corrected for its size, and set against HSE06's band edges", "program": "VASP 6.6.1, with our DFT code for the band edges and the permittivity, and pydefect 0.10.1 for the correction"}, "notes": ["Charges from +3 to −1 were calculated, in a supercell of 54 atoms whose images lie 11.4 Å apart. There, at one mean-value k-point, away from Γ, VASP relaxed 16 defect structures with PBEsol, and then, with r²SCAN+rVV10, the best at each charge that the defect held. A relaxation stops, often at its first step in the second functional, once it is predicted to gain under 4 meV more in the first or 8 meV in the second, and that gain is counted. One that runs out of steps may have up to 50 meV left. The size correction (after Kumagai and Oba) uses a static permittivity of 6 to 32 by axis. Of two sites it is on the one that is lowest at a charge of +1, by 0.01 eV in PBEsol. Its other charges were started only there, and on another site its levels may differ.", "The remaining notes are on the crystal's structure and ground state.", "The gap in r²SCAN+rVV10 is typically 20 to 30% too narrow, by our tests.", "With spin–orbit coupling a gap in r²SCAN+rVV10 is usually too narrow, so it needn't be nearer the real one than the gap without."], "caution": "Some of these results are doubtful; see the notes after them.", "values": {"host_band_gap_eV": 1.99, "stable_charges": [1, 0, -1], "transition_levels": [{"charges": "+1/0", "above_valence_band_eV": 1.09, "below_conduction_band_eV": 0.9}, {"charges": "0/-1", "above_valence_band_eV": 1.27, "below_conduction_band_eV": 0.73}], "formation_energy_with_fermi_level_at_valence_band_top_eV": {"+1": -0.09, "0": 1.0, "-1": 2.27}, "formation_energy_with_fermi_level_in_mid_gap_eV": 0.9, "growth_for_these_energies": {"favours_the_defect": "most", "chemical_potentials_from_elements_at_0_K_eV": {"Cl": -1.2, "S": -0.06}, "in_equilibrium_with": ["Cl₂ gas at 1000 K and 1 bar", "elemental Te", "solid P₄S₁₀ from the Materials Project"]}, "unpaired_electrons": {"+1": 0, "0": 1, "-1": 0}, "capture_of_a_carrier": {"charge_before": 0, "captures": "hole", "zero_phonon_line_eV": 1.09, "relaxation_energy_eV": 0.8, "mean_phonon_energy_meV": 23, "huang_rhys_factor": 35.0, "classical_barrier_to_nonradiative_capture_eV": 0.03, "emission_peak_if_radiative_eV": null, "emission_width_at_300_K_eV": null}}, "structure": {"cell": {"a": 6.141, "c": 19.541}, "sites": [["P", "3a", 0, 0, 0], ["P", "3a", 0, 0, 0.1136], ["Te", "3a", 0, 0, 0.3896], ["S", "9b", 0, 0.6828, 0.1427], ["S", "9b", -0.0084, 0.3126, 0.9712]], "relaxed_in": "r²SCAN+rVV10", "starting_structure": "a guess, made by putting other elements into another crystal's structure, and relaxing or resizing it with learned potentials"}, "ground_state": {"method": "r²SCAN+rVV10", "program": "our DFT code", "energy_above_hull_meV_per_atom": 0, "magnetic_order": "none"}, "notes_on_the_results": {"notes": ["Aligned by the mean electrostatic potential, HSE06's valence-band top lies 0.21 eV below r²SCAN+rVV10's, and its conduction-band bottom 0.17 eV above r²SCAN+rVV10's, whose gap is 1.62 eV with the supercell's settings. These values leave out spin–orbit coupling, which narrows the ground state's gap by 0.17 eV. Unless it is said below, a deep level stays put while those edges move, so its depth changes by that edge's shift.", "At a charge of +1, it has 1 P at 2.07 Å, where S had 1 P at 2.03 Å, and lies 0.3 Å off the site. At a charge of 0, with one unpaired electron and 80% of the atoms' spin on one Te and one S, it has 1 P at 2.03 Å, where S had 1 P at 2.03 Å, and lies 0.5 Å off the site. At a charge of −1, it has 1 Te at 2.44 Å and 1 P at 2.91 Å, where S had 1 P at 2.03 Å, and lies 0.7 Å off the site.", "At a charge of 0 the defect can capture a hole from the valence-band top, which frees 1.09 eV. The atoms then move, by 4.9 amu^½ Å in mass-weighted distance, and give 0.80 eV to phonons, so the emission peaks at 0.29 eV. Of that relaxation, 0.12 eV is the correction for the cell's size, mostly for the ions' polarisation beyond it. The motion and its forces are only those within the cell. By the forces that set off that motion, the phonons' mean energy is 23 meV, and so the Huang–Rhys factor is 35. That makes the band 0.32 eV wide at half its height in the cold, and 0.49 eV at 300 K. The two states' parabolas cross 0.03 eV up, which is the classical barrier to capture without light. Any error in HSE06's gap passes into these energies. Stiff modes rule the phonons' mean energy, so the Huang–Rhys factor is a lower bound. By these energies so much of what the capture frees goes to phonons that it would hardly give light, so its peak and width are only for information. In our tests in GaN, this method's emission peaks were 0.15 to 0.9 eV too low.", "Cl₂ is taken as no richer than at 1000 K and 1 bar, and all else is at 0 K. With the Fermi level less than 0.09 eV above the valence-band top its energy is below zero, so it would form until it had pushed the Fermi level back.", "The charge 0 is stable by only 0.09 eV, which is within this method's error, so it may not be stable at all. Only the nearest neighbours are listed, so longer bonds may be left out."], "on_the_method": {"known_error": "Twenty donors' levels were 0.15 eV from measured ones on average, but the seven deeper than 0.1 eV were 0.4 off and the worst 1.4; formation energies were 0.5 eV off for Schottky and Frenkel pairs, nearly all in halides, and a like calculation of neutral oxygen vacancies was 0.8 eV off."}}, "run_times": {"this_property": ["Our DFT code, r²SCAN single point, 2 runs (9 atoms): 8 s (4×4×4 k-mesh) and 14 s (200 k-points) on 4 vCPUs (AMD EPYC).", "Our DFT code, r²SCAN single point with band energies, 3 runs (9 atoms, 4×4×4 k-mesh): from 30 s (bands at 30 k-points) to 37 s (bands at 49 k-points) on 4 vCPUs (Intel Xeon), summing to 1.7 min.", "Our DFT code, HSE06 single point with band energies (9 atoms, 4×4×4 k-mesh, bands at 3 k-points): 92 s on 16 vCPUs (AMD EPYC).", "Our DFT code, r²SCAN single point with band energies (9 atoms, 98 k-points, bands at 4 k-points): 6 s on 4 vCPUs (AMD EPYC).", "Our DFT code, r²SCAN DFPT Γ-point phonons, permittivity and Born charges with their ground state (9 atoms, 81 k-points, further k-points of its own for the field's response): 22 s on 16 vCPUs (AMD EPYC).", "pydefect, finite-size charge corrections, 17 runs: 2 to 3 s each on 4 vCPUs (AMD EPYC), summing to 39 s.", "Its runs, timed or not, include those on the perfect crystal, and any on an element, but not those behind its hull of competing phases."]}}